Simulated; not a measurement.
{"formula": "LiMoO2(PO4)", "space_group": "P2_1/c", "property": "effective masses", "method": {"name": "r²SCAN without spin–orbit coupling or phonons, as the bare bands' conductivity masses, averaged over each edge's carriers at 300 K", "program": "The DFT code and BoltzTraP2 26.3.1"}, "notes": ["A carrier's mass is the harmonic mean over directions.", "The distance to the next band is the least at one k-point, among the states within 0.1 eV of the edge.", "Coordinates of k are in the reciprocal axes of the conventional cell.", "The remaining notes are on the crystal's structure and ground state.", "In a wide-gap oxide of Ti, V, Nb, Ta, Mo or W, the gap in r²SCAN is typically 0 to 15% below the measured edge of absorption, by our tests."], "caution": "Some of these results are doubtful; see the notes after them.", "values": {"electron_mass_mₑ": 7.1, "electron_masses_by_direction_mₑ": {"at 6° from a": 4.0, "along b": 7.2, "at 6° from the normal to the ab plane": 29}, "electron_density_of_states_mass_mₑ": 9.9, "effective_density_of_conduction_states_at_300_K_per_cm3": 7.8e+20, "conduction_bottom_at": "near k = (0.42, 0, −0.48)", "distance_to_the_next_conduction_band_eV": 0.0, "hole_mass_mₑ": 7.5, "hole_masses_by_direction_mₑ": {"at 8° from a": 4.2, "at 8° from the normal to the ab plane": 9.4, "along b": 17}, "hole_density_of_states_mass_mₑ": 7.5, "effective_density_of_valence_states_at_300_K_per_cm3": 5.1e+20, "valence_top_at": "Γ", "distance_to_the_next_valence_band_eV": 0.0}, "structure": {"cell": {"a": 6.343, "b": 7.617, "c": 9.323, "beta": 94.7}, "sites": [["Li", "4e", 0.0489, 0.1747, 0.4591], ["Mo", "4e", 0.2379, 0.0339, 0.8037], ["P", "4e", 0.253, 0.047, 0.1645], ["O", "4e", 0.0717, 0.5882, 0.6569], ["O", "4e", 0.159, 0.0048, 0.6231], ["O", "4e", 0.2256, 0.1801, 0.2837], ["O", "4e", 0.2279, 0.6695, 0.3738], ["O", "4e", 0.2648, 0.1404, 0.0202], ["O", "4e", 0.4602, 0.5595, 0.7007]], "relaxed_in": "r²SCAN", "starting_structure": "a measured one from the Crystallography Open Database"}, "ground_state": {"method": "r²SCAN", "program": "dft", "energy_above_hull_meV_per_atom": 0, "magnetic_order": "none"}, "notes_on_the_results": {"on_the_method": {"known_error": "We have no test on bands as narrow as its electrons' and holes', whose masses depend strongly on the functional, and whose real carriers often hop as small polarons."}}, "run_times": {"this_property": ["r²SCAN single point with band energies, 5 runs (36 atoms, 24 k-points): from 21 s (bands at 40 k-points) to 43 s (bands at 155 k-points) on 16 vCPUs (AMD EPYC), summing to 3.1 min.", "r²SCAN single point with band energies (36 atoms, 24 k-points, bands at 1 k-point): 26 s on 4 vCPUs (AMD EPYC).", "BoltzTraP2, band interpolation and Boltzmann transport (36 atoms, 8 bands, 435 irreducible k-points): 5 s on 4 vCPUs (Intel Xeon).", "Together these used 52 vCPU-minutes."]}}